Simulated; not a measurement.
{"formula": "Bi2AlS4Br", "space_group": "C2/m", "property": "band gap", "method": {"name": "HSE06, without phonons or spin–orbit coupling, but for the values that name the coupling", "program": "dft", "known_error": "In our tests on 56 compounds of Tl, Pb or Bi, HSE06 without spin–orbit coupling missed the measured gap by 0.5 eV on average, and was usually too wide."}, "notes": ["HSE06's band edges were sought on its k-mesh, at points where the ground state's bands lie at or near their edges, and where its own levels pointed to a narrower gap. So a place that symmetry doesn't fix is usually taken from those bands, and is only rough.", "The change that spin–orbit coupling makes to the gap is from HSE06 made self-consistent with it.", "In our tests on 16 gaps under 4 eV, HSE06 with the coupling was 0.2 eV narrower than measured on average, and it can be 1 eV narrower in an ionic crystal.", "Coordinates of k are in the reciprocal axes of the conventional cell."], "structure": {"cell": {"a": 12.077, "b": 3.778, "c": 9.362, "beta": 117.27}, "sites": [["Bi", "4i", 0.2063, 0, 0.7574], ["Al", "2a", 0, 0, 0], ["S", "4i", 0.1529, 0, 0.2757], ["S", "4i", 0.3903, 0, 0.057], ["Br", "2d", 0, 0.5, 0.5]], "relaxed_in": "r²SCAN+rVV10", "starting_structure": "a calculated one, made by putting other elements into a structure from the Materials Project or the Crystallography Open Database and relaxing it with the learned potential PET-OMat"}, "values": {"band_gap_eV": 2.52, "gap_type": "indirect", "valence_top_at": "Γ", "conduction_bottom_at": "near k = (0.33, 0, −0.47)", "least_direct_gap_eV": 2.56, "least_direct_gap_at": "near k = (0.35, 0, −0.4)", "band_gap_with_spin_orbit_eV": 2.03, "least_direct_gap_with_spin_orbit_eV": 2.13}, "ground_state": {"method": "r²SCAN+rVV10", "program": "dft", "energy_above_hull_meV_per_atom": 17, "band_gap_eV": 2.15, "band_gap_with_spin_orbit_eV": 1.67, "magnetic_order": "none"}, "run_times": {"this_property": ["HSE06 single point with band energies, 2 runs (8 atoms): 7 s (24 k-points, bands at 3 k-points) and 15 s (54 k-points, bands at 7 k-points) on 16 vCPUs (Intel Xeon).", "HSE06+SOC single point with band energies (8 atoms, 24 k-points, bands at 3 k-points): 43 s on 16 vCPUs (Intel Xeon).", "Together these used 17 vCPU-minutes."]}}